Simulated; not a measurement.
{"material": "amorphous SiO₂/largely crystalline HfO₂ with an oxide layer of 50% Ge and 50% Lu", "family": "dipole layers between amorphous silica and largely crystalline hafnia", "design": {"dopant": "Ge", "codopant": "Lu", "share": 50}, "added_cations_1e14_per_cm2": {"Ge": 3.63, "Lu": 3.63}, "method": "Learned potentials made this structure. NEP89 quenched the two films, and PET-MAD relaxed them, and then, with every mass set to 25 u, melted the middle of the stack at 5000 K, held it at 3200 K for 4.5 ps, cooled it to 1400 K in 9 ps and then to 100 K, and relaxed it. r²SCAN at 500 eV (PAW, Γ point, dipole correction) then relaxed it for up to 12 steps, towards 0.12 eV/Å. Atoms tagged 0 stayed where the potentials put them, and those tagged 2 moved as one body. The undoped stacks' and crystalline oxides' values were calculated beforehand in the DFT code, with the same PAW files. A threshold shift is the vacuum step of a blank, which is the same stack with a layer of HfO₂, less this stack's.", "check_against_measurements": "This method missed its check: for six elements, differences between mean shifts were 0.32 V off, where 0.25 was allowed and predicting no change gives 0.44. That supports a large change's direction, and not its size. The other quantities are unchecked. No measured shift was compared for Ge. No measured shift was compared for Lu.", "limits": "There is no silicon channel, gate metal or fixed charge, and the layer was put at the interface by hand. The potentials have no explicit long-range electrostatics. PET-MAD's energies favour large dipoles more than r²SCAN's do, so it probably exaggerates differences between layers. The slab's free faces can set its gap. The melt's height is fixed by an assumed volume for each oxide, which the added thickness mostly repeats.", "note": "This is one small glass. Its step scatters from glass to glass by 0.6 to 1.2 V, depending on the layer, so only the mean of many is a prediction. A state's shares are as the DFT code divides it among the atoms, and another division would give other shares.", "zero_of_the_shifts": "The blank only adds HfO₂ to HfO₂, which should shift nothing, yet its vacuum step lies 0.26 ± 0.05 V from that of the stack with no layer, for an unknown cause. So the zero of these shifts is unsure by about that much, and those from the blank were mostly more negative than the measured ones. This layer's mean shift is negative from the blank and positive from the stack with no layer, so the calculation doesn't show which way it moves a threshold.", "threshold_shift_of_all_cells_V": {"mean": -0.124, "standard_error": 0.075, "cells": 124, "mean_from_the_stack_with_no_layer": 0.142}, "r2SCAN": {"vacuum_step_hafnia_less_silica_eV": -1.397, "slab_gap_eV": 4.309, "highest_filled_state_shares": {"O": 0.93, "Si": 0.0, "Hf": 0.03, "Lu": 0.03, "Ge": 0.01}, "lowest_empty_state_shares": {"O": 0.4, "Si": 0.0, "Hf": 0.6, "Lu": 0.0, "Ge": 0.0}, "threshold_shift_V": -0.229, "largest_force_left_eV_per_angstrom": 0.157, "dopants": {"Ge": {"effective_coordination_number": 4.2, "oxygen_bond_angstrom": 1.771, "share_of_its_oxygens_on_Si": 0.06, "share_of_its_oxygens_on_Hf": 0.82}, "Lu": {"effective_coordination_number": 5.55, "oxygen_bond_angstrom": 2.241, "share_of_its_oxygens_on_Si": 0.39, "share_of_its_oxygens_on_Hf": 0.7}}, "Si_O_Si_bridges": 43, "oxygens_on_one_Si": 10, "O_O_bonds": 0}, "structure_from_the_learned_potentials": {"cell_angstrom": [10.5, 10.5, 29.0], "elements": "O Si O O O O O O O O O O O Si Si Si O O Si Si O O O O Si Si O Si Si O Si O Si O O O O Si O Si Si O O O Si O O O O O Si O O O O O O O Si O Si O Si O O Si Si Si Si O O O O Hf O O O Hf O O O Hf O O Hf O O Hf Hf O O Hf O O O O Hf O O O O Hf Hf O Hf O Hf Hf O Hf O O O Hf O O Hf O O Hf O O O Hf Hf O Hf O O O O Hf Hf O O Hf O O O O O Hf O O Lu O Lu O Lu O O Ge O Ge O O O O O O Ge O Lu O Ge O", "tags": "1001100011101111001100100000111001101100011111010110100111100001110011001211212221112211222111111221212222212112122211212211211122122112211122211111111111111111111111", "positions_angstrom": [[8.61, 0.553, 11.358], [8.002, 7.991, 6.094], [7.133, 3.147, 7.464], [7.894, 6.611, 9.564], [1.024, 6.264, 10.564], [8.863, 3.274, 5.557], [6.727, 7.056, 5.707], [1.797, 2.548, 8.543], [0.526, 10.126, 11.873], [5.421, 3.828, 16.241], [4.713, 5.442, 13.119], [3.029, 1.208, 6.63], [9.791, 6.355, 12.708], [7.262, 1.502, 11.438], [0.39, 3.131, 12.284], [6.181, 8.715, 14.525], [7.755, 9.486, 5.432], [6.931, 1.698, 5.208], [4.659, 4.985, 11.506], [4.77, 10.183, 12.132], [6.109, 5.636, 7.84], [7.339, 0.576, 7.568], [0.128, 2.894, 10.677], [2.779, 5.827, 8.445], [5.842, 5.8, 6.253], [6.678, 1.872, 8.335], [9.803, 2.257, 8.012], [6.895, 0.259, 6.009], [4.282, 8.718, 9.419], [9.079, 3.964, 18.223], [0.795, 6.143, 12.2], [10.271, 7.116, 8.225], [10.006, 3.238, 6.694], [7.368, 7.98, 13.743], [7.378, 2.846, 12.348], [5.298, 10.439, 6.012], [5.933, 5.257, 10.526], [8.063, 3.299, 13.778], [10.113, 4.796, 7.14], [2.876, 5.554, 6.845], [8.895, 7.682, 8.883], [6.997, 1.958, 9.901], [1.255, 4.511, 12.534], [6.025, 0.693, 12.131], [9.864, 10.203, 10.704], [3.27, 0.303, 12.097], [8.03, 8.326, 7.678], [3.551, 6.039, 10.947], [1.516, 6.285, 6.26], [5.324, 7.414, 15.233], [1.758, 0.333, 12.678], [4.183, 9.732, 8.177], [4.246, 2.019, 14.589], [0.881, 2.665, 6.045], [4.234, 6.1, 6.122], [9.34, 8.819, 10.015], [2.786, 8.128, 9.656], [4.87, 9.397, 10.747], [2.467, 6.546, 9.866], [3.01, 3.944, 6.652], [10.464, 6.344, 6.801], [6.355, 4.455, 5.437], [4.367, 0.51, 7.215], [1.463, 1.981, 12.824], [0.182, 0.534, 9.569], [6.322, 6.262, 9.307], [2.219, 2.569, 6.964], [7.271, 3.165, 5.852], [0.374, 2.099, 9.24], [5.367, 7.556, 9.187], [9.401, 7.14, 5.795], [5.075, 1.674, 8.118], [4.798, 1.193, 17.549], [9.248, 10.01, 23.364], [7.217, 1.816, 17.52], [0.384, 9.83, 19.677], [5.748, 8.547, 21.971], [9.303, 5.611, 19.708], [2.248, 0.77, 21.784], [2.249, 3.295, 21.973], [7.499, 0.804, 23.74], [9.059, 7.036, 14.478], [1.802, 7.131, 12.938], [0.03, 6.032, 15.568], [7.498, 7.428, 22.261], [3.997, 6.055, 23.732], [1.683, 3.959, 17.126], [5.725, 1.831, 15.815], [2.249, 10.012, 23.366], [4.0, 8.863, 23.792], [9.246, 0.764, 21.781], [5.73, 5.359, 19.721], [7.62, 2.16, 14.879], [4.124, 3.495, 11.675], [9.603, 1.38, 18.076], [0.537, 1.879, 20.193], [9.088, 0.264, 19.625], [3.999, 0.804, 23.736], [2.249, 8.545, 21.974], [7.418, 7.106, 20.047], [5.749, 6.021, 21.779], [2.146, 5.848, 19.678], [3.998, 2.18, 22.265], [9.248, 3.29, 21.976], [5.749, 4.764, 23.361], [7.495, 3.614, 23.791], [3.997, 7.431, 22.263], [0.425, 2.838, 18.414], [7.497, 8.862, 23.788], [6.315, 5.681, 15.864], [4.309, 10.04, 19.938], [0.5, 3.611, 23.791], [7.644, 1.877, 20.092], [5.749, 10.013, 23.364], [9.25, 8.542, 21.973], [0.496, 6.052, 23.741], [7.452, 7.977, 18.202], [3.758, 4.718, 19.37], [9.252, 6.014, 21.78], [2.269, 0.423, 19.714], [2.243, 6.019, 21.782], [3.999, 3.614, 23.791], [7.209, 9.926, 19.392], [0.43, 8.32, 18.26], [0.498, 7.425, 22.266], [2.467, 8.994, 18.758], [5.725, 0.955, 19.4], [7.783, 7.022, 16.21], [0.499, 8.861, 23.792], [7.498, 6.055, 23.732], [1.755, 6.561, 17.787], [2.248, 4.763, 23.364], [7.497, 2.177, 22.266], [4.046, 7.129, 20.047], [3.902, 1.93, 20.084], [0.499, 2.176, 22.265], [5.748, 3.297, 21.97], [6.242, 5.949, 17.9], [9.711, 8.878, 14.683], [5.465, 8.47, 17.915], [5.751, 0.771, 21.784], [9.249, 4.762, 23.365], [0.496, 0.802, 23.736], [9.35, 6.92, 18.273], [3.338, 3.585, 13.608], [0.552, 7.139, 20.152], [3.752, 3.048, 17.999], [7.654, 4.773, 14.441], [8.562, 0.516, 16.284], [10.416, 0.885, 15.479], [5.8, 3.338, 18.973], [0.595, 9.827, 15.21], [9.044, 9.353, 17.804], [4.153, 8.572, 18.997], [9.645, 3.211, 13.307], [1.912, 10.022, 14.067], [6.552, 10.047, 15.414], [2.855, 5.476, 15.151], [2.07, 1.633, 18.154], [1.201, 8.929, 16.542], [1.506, 5.537, 16.299], [0.617, 4.545, 19.677], [3.602, 7.085, 13.873], [7.584, 4.534, 20.064], [7.588, 3.128, 18.748], [4.924, 9.116, 13.409]]}, "structure_after_r2SCAN": {"cell_angstrom": [10.5, 10.5, 29.0], "elements": "O Si O O O O O O O O O O O Si Si Si O O Si Si O O O O Si Si O Si Si O Si O Si O O O O Si O Si Si O O O Si O O O O O Si O O O O O O O Si O Si O Si O O Si Si Si Si O O O O Hf O O O Hf O O O Hf O O Hf O O Hf Hf O O Hf O O O O Hf O O O O Hf Hf O Hf O Hf Hf O Hf O O O Hf O O Hf O O Hf O O O Hf Hf O Hf O O O O Hf Hf O O Hf O O O O O Hf O O Lu O Lu O Lu O O Ge O Ge O O O O O O Ge O Lu O Ge O", "tags": "1001100011101111001100100000111001101100011111010110100111100001110011001211212221112211222111111221212222212112122211212211211122122112211122211111111111111111111111", "positions_angstrom": [[8.672, 0.495, 11.272], [8.002, 7.991, 6.094], [7.133, 3.147, 7.464], [7.936, 6.574, 9.552], [1.139, 6.168, 10.456], [8.863, 3.274, 5.557], [6.727, 7.056, 5.707], [1.797, 2.548, 8.543], [0.593, 10.112, 11.74], [5.181, 3.377, 15.39], [5.056, 5.278, 13.099], [3.029, 1.208, 6.63], [9.662, 5.97, 12.297], [7.354, 1.449, 11.355], [0.541, 2.97, 12.22], [6.158, 8.407, 14.033], [7.755, 9.486, 5.432], [6.931, 1.698, 5.208], [4.817, 4.852, 11.515], [4.866, 10.222, 11.918], [6.109, 5.636, 7.84], [7.339, 0.576, 7.568], [0.159, 2.718, 10.654], [2.779, 5.827, 8.445], [5.842, 5.8, 6.253], [6.678, 1.872, 8.335], [9.803, 2.257, 8.012], [6.895, 0.259, 6.009], [4.417, 8.742, 9.404], [9.128, 3.478, 17.524], [0.737, 5.929, 12.031], [10.271, 7.116, 8.225], [10.006, 3.238, 6.694], [7.297, 7.623, 13.226], [7.552, 2.845, 12.135], [5.298, 10.439, 6.012], [5.982, 5.16, 10.447], [8.229, 3.1, 13.584], [10.113, 4.796, 7.14], [2.876, 5.554, 6.845], [8.895, 7.682, 8.883], [7.018, 1.931, 9.867], [1.332, 4.381, 12.379], [6.136, 0.703, 12.142], [9.917, 10.162, 10.61], [3.339, 0.219, 11.678], [8.03, 8.326, 7.678], [3.639, 5.998, 11.128], [1.516, 6.285, 6.26], [5.209, 7.27, 14.786], [1.924, 0.222, 12.459], [4.183, 9.732, 8.177], [4.253, 1.31, 14.077], [0.881, 2.665, 6.045], [4.234, 6.1, 6.122], [9.35, 8.769, 10.019], [2.971, 8.099, 9.821], [5.209, 9.594, 10.492], [2.609, 6.509, 9.906], [3.01, 3.944, 6.652], [10.464, 6.344, 6.801], [6.355, 4.455, 5.437], [4.367, 0.51, 7.215], [1.656, 1.852, 12.731], [0.206, 0.434, 9.415], [6.379, 6.224, 9.298], [2.219, 2.569, 6.964], [7.271, 3.165, 5.852], [0.391, 2.02, 9.192], [5.415, 7.507, 9.223], [9.401, 7.14, 5.795], [5.075, 1.674, 8.118], [4.832, 0.689, 16.916], [9.328, 9.502, 22.678], [7.24, 1.222, 16.972], [0.485, 9.363, 19.03], [5.827, 8.039, 21.284], [9.354, 5.119, 19.014], [2.328, 0.262, 21.098], [2.328, 2.787, 21.286], [7.578, 0.296, 23.054], [8.986, 6.692, 14.056], [1.526, 7.024, 12.889], [-0.006, 5.64, 15.047], [7.577, 6.92, 21.574], [4.076, 5.546, 23.046], [1.748, 3.51, 16.352], [5.801, 1.223, 15.221], [2.328, 9.504, 22.679], [4.079, 8.354, 23.106], [9.326, 0.256, 21.095], [5.782, 4.87, 19.029], [7.753, 1.854, 14.522], [4.251, 3.379, 11.637], [9.681, 0.931, 17.388], [0.591, 1.399, 19.492], [9.208, -0.182, 18.955], [4.078, 0.296, 23.049], [2.328, 8.037, 21.287], [7.466, 6.576, 19.364], [5.828, 5.513, 21.093], [2.214, 5.33, 19.033], [4.077, 1.671, 21.579], [9.327, 2.782, 21.29], [5.828, 4.256, 22.675], [7.574, 3.106, 23.104], [4.076, 6.923, 21.576], [0.503, 2.371, 17.695], [7.576, 8.354, 23.101], [6.11, 5.389, 15.169], [4.373, 9.55, 19.304], [0.579, 3.103, 23.104], [7.724, 1.41, 19.439], [5.828, 9.505, 22.678], [9.329, 8.033, 21.286], [0.575, 5.544, 23.054], [7.527, 7.587, 17.595], [3.801, 4.194, 18.744], [9.331, 5.506, 21.093], [2.364, -0.039, 19.029], [2.322, 5.511, 21.096], [4.078, 3.106, 23.104], [7.328, 9.438, 18.812], [0.501, 7.839, 17.639], [0.577, 6.917, 21.58], [2.545, 8.562, 18.044], [5.82, 0.435, 18.739], [7.639, 6.742, 15.66], [0.578, 8.353, 23.106], [7.577, 5.547, 23.046], [1.814, 6.1, 17.2], [2.327, 4.255, 22.677], [7.576, 1.669, 21.58], [4.1, 6.647, 19.36], [3.996, 1.444, 19.409], [0.578, 1.668, 21.578], [5.827, 2.788, 21.284], [6.072, 5.462, 17.186], [9.646, 8.583, 14.218], [5.566, 8.092, 17.312], [5.83, 0.262, 21.097], [9.328, 4.254, 22.678], [0.575, 0.294, 23.05], [9.401, 6.46, 17.612], [3.613, 3.251, 13.635], [0.621, 6.646, 19.486], [3.824, 2.579, 17.327], [7.757, 4.546, 14.196], [8.725, 0.047, 15.612], [10.639, 0.429, 14.926], [5.869, 2.889, 18.228], [0.712, 9.325, 14.622], [9.151, 8.914, 17.193], [4.207, 8.102, 18.331], [9.823, 2.985, 13.269], [2.161, 9.653, 13.66], [6.629, 9.74, 14.875], [2.942, 5.27, 14.67], [2.15, 1.189, 17.474], [1.267, 8.278, 15.856], [1.515, 5.172, 15.694], [0.674, 4.053, 18.954], [3.52, 6.97, 13.382], [7.64, 4.047, 19.365], [7.65, 2.632, 18.075], [4.935, 8.959, 12.988]]}, "run_times": ["melt and quench of 2 cells with the learned potential PET-MAD, 64 runs (166 atoms): 2,081 to 5,269 s each on 4 vCPUs (AMD EPYC, Intel Xeon).", "r²SCAN relaxation, 128 runs (166 atoms): 111 to 739 s each on 16 vCPUs (AMD EPYC, Intel Xeon).", "HSE06 single point, 4 runs (166 atoms): 415 to 2,049 s each on 16 vCPUs (AMD EPYC, Intel Xeon)."]}